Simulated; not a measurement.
{"formula": "Rb2HfSb2O6", "space_group": "C2/m", "property": "Bader charges", "method": {"name": "r²SCAN+rVV10, with Bader's analysis of the density", "program": "our DFT code", "known_error": "In our tests on over 100 crystals, our DFT code's and VASP's mean charges of an element differed by 0.01 e in the median, and by about 0.3 e at most, in perchlorates, where our DFT code's match a calculation with all the electrons."}, "notes": ["A Bader charge is not an oxidation state: in a salt it's usually smaller, and in an alloy it also counts how the atoms share the space.", "Our own script averages the atoms' charges, and gives any maximum of the density on a bond between two like atoms of a non-metal or metalloid to those atoms.", "The values leave out spin–orbit coupling.", "The remaining notes are on the crystal's structure and ground state.", "The gap in r²SCAN+rVV10 is typically 20 to 30% too narrow, by our tests."], "values": {"mean_charges_e": {"Rb": 0.83, "Hf": 2.77, "Sb": 1.81, "O": -1.34}, "mean_basin_volumes_Å3": {"Rb": 23.4, "Hf": 10.1, "Sb": 28.0, "O": 16.1}}, "structure": {"cell": {"a": 10.213, "b": 5.893, "c": 7.338, "beta": 92.51}, "sites": [["Rb", "4i", 0.3274, 0, 0.8206], ["Hf", "2a", 0, 0, 0], ["Sb", "4i", 0.3425, 0, 0.2921], ["O", "4i", 0.1747, 0, 0.1579], ["O", "8j", 0.0792, 0.2541, 0.8405]], "relaxed_in": "r²SCAN+rVV10", "starting_structure": "a calculated one from the Alexandria database"}, "ground_state": {"method": "r²SCAN+rVV10", "program": "our DFT code", "energy_above_hull_meV_per_atom": 60, "magnetic_order": "none"}, "notes_on_the_results": {"notes": ["The basins leave out 5% of the cell, where the density is under 0.001 electrons per bohr³."]}, "run_times": {"this_property": ["Our DFT code, r²SCAN+rVV10 single point with Bader charges (11 atoms, 180 k-points): 9 s on 16 vCPUs (Intel Xeon)."]}}